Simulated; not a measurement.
{"formula": "CsLiTlBr3", "space_group": "P2_1/m", "property": "Bader charges", "method": {"name": "r²SCAN+rVV10, with Bader's analysis of the density", "program": "our DFT code", "known_error": "In our tests on over 100 crystals, our DFT code's and VASP's mean charges of an element differed by 0.01 e in the median, and by about 0.3 e at most, in perchlorates, where our DFT code's match a calculation with all the electrons."}, "notes": ["Sites are numbered by element in the order of the structure's list, and are given only where an element's atoms differ by 0.05 e or more.", "A Bader charge is not an oxidation state: in a salt it's usually smaller, and in an alloy it also counts how the atoms share the space.", "Our own script averages the atoms' charges, and gives any maximum of the density on a bond between two like atoms of a non-metal or metalloid to those atoms.", "The values leave out spin–orbit coupling.", "The remaining notes are on the crystal's structure and ground state.", "Without spin–orbit coupling, the gap in r²SCAN+rVV10 of a halide of Tl or Pb is typically about 10% too narrow.", "With spin–orbit coupling a gap in r²SCAN+rVV10 is usually too narrow, so it needn't be nearer the real one than the gap without."], "values": {"mean_charges_e": {"Cs": 0.84, "Li": 0.9, "Tl": 0.67, "Br": -0.8}, "charges_of_unlike_sites_e": {"Br1": -0.88, "Br2": -0.81, "Br3": -0.71}, "mean_basin_volumes_Å3": {"Cs": 38.7, "Li": 3.9, "Tl": 33.5, "Br": 43.2}}, "structure": {"cell": {"a": 10.081, "b": 4.481, "c": 10.356, "beta": 100.14}, "sites": [["Cs", "2e", 0.2078, 0.25, 0.166], ["Li", "2e", 0.6008, 0.25, 0.0886], ["Tl", "2e", 0.1644, 0.25, 0.6417], ["Br", "2e", 0.4964, 0.25, 0.8447], ["Br", "2e", 0.8477, 0.25, 0.1155], ["Br", "2e", 0.8504, 0.25, 0.5861]], "relaxed_in": "r²SCAN+rVV10", "starting_structure": "a calculated one from the Alexandria database"}, "ground_state": {"method": "r²SCAN+rVV10", "program": "our DFT code", "energy_above_hull_meV_per_atom": 48, "magnetic_order": "none"}, "notes_on_the_results": {"notes": ["The basins leave out 11% of the cell, where the density is under 0.001 electrons per bohr³."]}, "run_times": {"this_property": ["Our DFT code, r²SCAN+rVV10 single point with Bader charges (12 atoms, 90 k-points): 12 s on 16 vCPUs (Intel Xeon)."]}}